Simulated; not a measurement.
{"case": "Zn in place of Al or Ga at the interface of AlN on GaN(0001)", "method": "The results below are calculated by density functional theory, and not measured. Each follows the name of its functional. The learned potential PET-MAD relaxed 71 starting structures. From its lowest and displacements of the best, r²SCAN in our DFT code (PAW, 500 eV, Gaussian smearing of 0.1 eV) relaxed 18 to 0.02 eV/Å on a shifted 4×4 k-mesh, and gave the listed sites' values on 10×10. The cell keeps the clean superlattice's size. HSE06, also in our DFT code, ran on the whole cell at r²SCAN's structures. Its value is its difference from r²SCAN on 4×4, added to r²SCAN's. Taking that on 3×3 instead moves the energies and shifts that are given by up to 0.01 eV. Band edges are the bulk crystal's in the same functional, placed in the cell by the potential at its atoms. A site has spin only where a moment is given, but HSE06 also allows it on the others that have no wide gap. Nothing has spin–orbit coupling.", "check_against_measurements": "Eight partition energies, of B, P and As between Si or Ge and SiGe and of Be and Zn at junctions on GaAs and InP, were compared with values worked out from measured concentrations, after scaling to the measured alloy where that differed. r²SCAN had the preferred side right in all eight and missed them by 0.05 eV (root mean square), and HSE06 by 0.07 eV, against 0.12 eV for guessing no preference. Arsenic was tested only against Ge, and the values on Si are means over two ordered alloys, of which that with 25% Ge gave P no preference. No measurement tested the segregation energies to the interface itself, the shifts, the offsets, any interstitial, any other dopant or host, or any other sort of junction.", "numerical_checks": "In 13 cases at such junctions, r²SCAN single points in VASP came within 0.02 eV of our DFT code's for one segregation energy each and any shift, and a finer k-mesh moved those by up to 0.02 eV. A longer search found no lower site for that energy. In eight more, with Li, Na, Cu, Br, Tl, Pb, Sc and Cd, r²SCAN in VASP came within 0.03 eV.", "limits": "This is one ordered interface at 0 K, with one dopant atom in each cell. It has no steps, dislocations, vacancies, clusters or second phases, which can dominate a real sample, and nothing tests whether so much of the dopant would dissolve.", "interface": "Calculated figures here are r²SCAN's, unless another method is named. The cell is a coherent (0001) superlattice of 23 Å of GaN and 22 Å of AlN, in the wurtzite structure, at r²SCAN's lattice constant of GaN (a = 3.183 Å). The AlN is stretched by 2.4% in the plane. The two interfaces have opposite polarisation charges, and the doped one, in the cell's middle, has the AlN on the Ga-polar face. In the clean cell no carriers screen those charges, so an electron's energy changes by −0.52 eV/nm upwards through the GaN and by +0.58 through the AlN. These fields depend on the layers' thicknesses, and a dopant's carriers can screen them. The atoms and the period were relaxed in r²SCAN from the ideal lattice's sites. No intermixed or stepped interface was tried, and there are no dislocations.", "definitions": "The segregation energy is that of the cell with Zn on the lowest site found at the interface, less that with it on the lowest found in one side's interior, both in place of Al or Ga. It is negative where the dopant prefers the interface, which reaches from about 3.8 Å under the boundary to 2.5 Å over it. The boundary is the height at which GaN, below, meets AlN. The energies in sites count from that lowest site at the interface. Every cell is neutral and has one dopant, so in an interior too the dopants form a sheet. Its carriers can pass to the other side, 1 to 2 nm away, so that reference isn't a bulk crystal's at a set Fermi level. The shift is the rise that the dopant gives to the bands of AlN against those of GaN, from the electrostatic potential at each side's deep atoms, followed along its slope to the boundary. Only one of the cell's two interfaces is doped. An offset is the edge of AlN less that of GaN. Sites that replace different atoms are compared at the chemical potentials that the crystals GaN and AlN set. It wasn't tried in place of N or as an interstitial, where it may lie lower.", "warnings": ["There is no value at a lower density, so how far the results are from a lone dopant's is untested.", "Some of these results are doubtful; see the notes after them."], "dopant_density_in_1e14_per_cm2": 2.85, "segregation_energy_eV": {"from the interior of GaN": {"r2SCAN": -0.05, "HSE06": -0.04}, "from the interior of AlN": {"r2SCAN": -0.26, "HSE06": -0.19}}, "band_offset_shift_eV": {"r2SCAN": null, "HSE06": null}, "lowest_site_at_the_interface": {"relaxed_in": "r2SCAN", "place": "the first atomic layer of GaN", "sort": "in place of Ga", "height_over_the_boundary_A": -0.9, "neighbours": "4 N at 2.01 Å", "replaces_atom": 69, "moment_muB": {"r2SCAN": 0.4}}, "partition_energy_eV": {"inside AlN less inside GaN": {"r2SCAN": 0.21, "HSE06": 0.14}}, "band_offsets_eV": {"r2SCAN": {"clean": {"valence": -0.5, "conduction": 1.51}}, "HSE06": {"clean": {"valence": -0.48, "conduction": 1.39}}}, "sites": [{"relaxed_in": "r2SCAN", "place": "the interior of GaN", "sort": "in place of Ga", "height_over_the_boundary_A": -11.3, "neighbours": "4 N at 2.00 to 2.01 Å", "replaces_atom": 37, "counts_as_the_interface": false, "energy_eV": {"r2SCAN": 0.05, "HSE06": 0.04}}, {"relaxed_in": "r2SCAN", "place": "the fifth atomic layer of GaN", "sort": "in place of Ga", "height_over_the_boundary_A": -6.1, "neighbours": "4 N at 2.00 to 2.01 Å", "replaces_atom": 53, "counts_as_the_interface": false, "energy_eV": {"r2SCAN": 0.02}}, {"relaxed_in": "r2SCAN", "place": "the third atomic layer of GaN", "sort": "in place of Ga", "height_over_the_boundary_A": -3.5, "neighbours": "4 N at 2.00 to 2.01 Å", "replaces_atom": 61, "counts_as_the_interface": true, "energy_eV": {"r2SCAN": 0.01, "HSE06": 0.01}, "band_offset_shift_eV": {"r2SCAN": null, "HSE06": null}}, {"relaxed_in": "r2SCAN", "place": "the first atomic layer of GaN", "sort": "in place of Ga", "height_over_the_boundary_A": -0.9, "neighbours": "4 N at 2.01 Å", "replaces_atom": 69, "moment_muB": {"r2SCAN": 0.4}, "counts_as_the_interface": true, "energy_eV": {"r2SCAN": 0.0, "HSE06": 0.0}, "band_offset_shift_eV": {"r2SCAN": null, "HSE06": null}}, {"relaxed_in": "r2SCAN", "place": "the second atomic layer of AlN", "sort": "in place of Al", "height_over_the_boundary_A": 1.6, "neighbours": "4 N at 2.01 to 2.03 Å", "replaces_atom": 77, "moment_muB": {"r2SCAN": 0.6}, "counts_as_the_interface": true, "energy_eV": {"r2SCAN": 0.07}, "band_offset_shift_eV": {"r2SCAN": null}}, {"relaxed_in": "r2SCAN", "place": "the interior of AlN", "sort": "in place of Al", "height_over_the_boundary_A": 11.4, "neighbours": "4 N at 2.00 to 2.06 Å", "replaces_atom": 109, "moment_muB": {"r2SCAN": 0.9}, "counts_as_the_interface": false, "energy_eV": {"r2SCAN": 0.26, "HSE06": 0.19}}], "change_in_an_electrons_potential_energy": {"about": "In r²SCAN, with the dopant on that lowest site: the median over the other atoms in slices of 4 Å, against the deep atoms of GaN.", "height_over_the_boundary_A": [-22, -18, -14, -10, -6, -2, 2, 5, 10, 14, 18, 21], "eV": [-0.24, -0.24, -0.12, 0.06, 0.29, 0.56, 0.67, 0.55, 0.37, 0.19, 0.01, -0.11]}, "why_null": ["For r²SCAN's shift, HSE06's shift and a shift in sites: the doped cell has a partly filled band or bent bands, so that the shift depends on where it's read."], "structures": {"about": "Cartesian positions in Å, both relaxed in r²SCAN. The doped one has the lowest site at the interface, and began from PET-MAD's relaxed structure. Atoms count from 1.", "cell": [[6.3656, 0.0, 0.0], [-3.1828, 5.5127, 0.0], [0.0, 0.0, 45.472]], "boundary_z": 23.05, "clean": ["N 0.000 1.838 0.713", "N -1.592 4.595 0.713", "N 3.182 1.838 0.712", "N 1.591 4.595 0.713", "Ga 1.591 0.920 1.349", "Ga -0.001 3.676 1.349", "Ga 4.774 0.920 1.349", "Ga 3.182 3.676 1.349", "N 1.591 0.919 3.311", "N -0.001 3.676 3.312", "N 4.774 0.919 3.312", "N 3.182 3.676 3.312", "Ga -0.001 1.838 3.937", "Ga -1.592 4.595 3.937", "Ga 3.182 1.838 3.937", "Ga 1.591 4.594 3.937", "N -0.001 1.838 5.900", "N -1.592 4.594 5.900", "N 3.182 1.838 5.900", "N 1.591 4.594 5.900", "Ga 1.591 0.919 6.526", "Ga -0.001 3.676 6.526", "Ga 4.774 0.919 6.526", "Ga 3.182 3.676 6.526", "N 1.591 0.919 8.490", "N -0.001 3.676 8.490", "N 4.774 0.919 8.490", "N 3.182 3.676 8.490", "Ga -0.001 1.838 9.115", "Ga -1.592 4.594 9.115", "Ga 3.182 1.838 9.115", "Ga 1.591 4.594 9.115", "N -0.001 1.838 11.079", "N -1.592 4.594 11.079", "N 3.182 1.838 11.079", "N 1.591 4.594 11.079", "Ga 1.591 0.919 11.705", "Ga -0.001 3.676 11.705", "Ga 4.773 0.919 11.705", "Ga 3.182 3.676 11.705", "N 1.590 0.919 13.668", "N -0.001 3.676 13.668", "N 4.773 0.919 13.668", "N 3.182 3.676 13.668", "Ga -0.001 1.838 14.294", "Ga -1.593 4.594 14.294", "Ga 3.182 1.838 14.294", "Ga 1.590 4.594 14.294", "N -0.001 1.838 16.258", "N -1.593 4.594 16.258", "N 3.182 1.838 16.258", "N 1.590 4.594 16.258", "Ga 1.590 0.919 16.884", "Ga -0.001 3.675 16.884", "Ga 4.773 0.919 16.884", "Ga 3.181 3.675 16.884", "N 1.590 0.919 18.848", "N -0.001 3.675 18.848", "N 4.773 0.919 18.848", "N 3.181 3.675 18.848", "Ga -0.001 1.838 19.473", "Ga -1.593 4.594 19.473", "Ga 3.181 1.837 19.473", "Ga 1.590 4.594 19.473", "N -0.001 1.837 21.437", "N -1.593 4.594 21.437", "N 3.181 1.837 21.437", "N 1.590 4.594 21.437", "Ga 1.590 0.919 22.066", "Ga -0.001 3.675 22.065", "Ga 4.773 0.918 22.066", "Ga 3.181 3.675 22.066", "N 1.590 0.918 24.035", "N -0.002 3.675 24.034", "N 4.773 0.918 24.034", "N 3.181 3.675 24.034", "Al -0.002 1.837 24.591", "Al -1.593 4.594 24.591", "Al 3.181 1.837 24.591", "Al 1.590 4.594 24.591", "N -0.001 1.837 26.488", "N -1.593 4.593 26.489", "N 3.181 1.837 26.489", "N 1.590 4.593 26.488", "Al 1.590 0.918 27.055", "Al -0.001 3.675 27.055", "Al 4.773 0.918 27.055", "Al 3.182 3.675 27.055", "N 1.590 0.918 28.951", "N -0.001 3.675 28.951", "N 4.773 0.918 28.951", "N 3.182 3.675 28.951", "Al -0.001 1.837 29.517", "Al -1.592 4.594 29.517", "Al 3.182 1.837 29.517", "Al 1.590 4.594 29.517", "N -0.001 1.837 31.413", "N -1.592 4.594 31.413", "N 3.182 1.837 31.413", "N 1.590 4.594 31.413", "Al 1.591 0.919 31.979", "Al -0.001 3.675 31.979", "Al 4.773 0.919 31.979", "Al 3.182 3.675 31.978", "N 1.591 0.919 33.874", "N -0.001 3.675 33.874", "N 4.774 0.919 33.874", "N 3.182 3.675 33.874", "Al -0.001 1.838 34.440", "Al -1.592 4.594 34.440", "Al 3.182 1.838 34.440", "Al 1.591 4.594 34.440", "N -0.001 1.838 36.336", "N -1.592 4.594 36.336", "N 3.182 1.838 36.336", "N 1.591 4.594 36.336", "Al 1.591 0.919 36.902", "Al -0.001 3.676 36.902", "Al 4.774 0.919 36.902", "Al 3.182 3.676 36.902", "N 1.591 0.920 38.798", "N -0.001 3.676 38.798", "N 4.774 0.919 38.798", "N 3.182 3.676 38.798", "Al -0.001 1.838 39.364", "Al -1.592 4.595 39.364", "Al 3.182 1.838 39.364", "Al 1.591 4.595 39.364", "N -0.001 1.838 41.260", "N -1.592 4.595 41.260", "N 3.182 1.838 41.260", "N 1.591 4.595 41.260", "Al 1.591 0.919 41.826", "Al -0.001 3.676 41.826", "Al 4.774 0.919 41.826", "Al 3.182 3.676 41.826", "N 1.591 0.920 43.722", "N -0.001 3.676 43.722", "N 4.774 0.920 43.722", "N 3.182 3.676 43.722", "Al 0.000 1.838 44.286", "Al -1.592 4.595 44.286", "Al 3.182 1.838 44.286", "Al 1.591 4.595 44.287"], "doped": ["N -0.002 1.837 0.704", "N -1.593 4.594 0.704", "N 3.181 1.837 0.704", "N 1.590 4.594 0.704", "Ga 1.589 0.919 1.336", "Ga -0.002 3.675 1.336", "Ga 4.772 0.919 1.336", "Ga 3.180 3.675 1.336", "N 1.590 0.919 3.301", "N -0.001 3.675 3.301", "N 4.773 0.919 3.301", "N 3.182 3.675 3.301", "Ga 0.000 1.837 3.930", "Ga -1.592 4.593 3.930", "Ga 3.182 1.837 3.930", "Ga 1.591 4.593 3.930", "N -0.001 1.838 5.890", "N -1.593 4.594 5.890", "N 3.181 1.838 5.890", "N 1.590 4.594 5.890", "Ga 1.589 0.919 6.523", "Ga -0.002 3.676 6.523", "Ga 4.772 0.919 6.523", "Ga 3.181 3.676 6.523", "N 1.590 0.919 8.480", "N -0.001 3.675 8.480", "N 4.773 0.919 8.480", "N 3.181 3.675 8.480", "Ga -0.001 1.838 9.116", "Ga -1.593 4.594 9.116", "Ga 3.182 1.838 9.116", "Ga 1.590 4.594 9.116", "N -0.002 1.838 11.071", "N -1.593 4.594 11.071", "N 3.181 1.838 11.071", "N 1.590 4.594 11.071", "Ga 1.590 0.919 11.709", "Ga -0.002 3.675 11.709", "Ga 4.772 0.919 11.709", "Ga 3.181 3.675 11.709", "N 1.590 0.919 13.662", "N -0.002 3.675 13.662", "N 4.773 0.920 13.662", "N 3.182 3.675 13.662", "Ga -0.001 1.838 14.302", "Ga -1.593 4.595 14.302", "Ga 3.181 1.838 14.302", "Ga 1.590 4.594 14.300", "N -0.001 1.838 16.255", "N -1.593 4.595 16.255", "N 3.180 1.838 16.255", "N 1.590 4.594 16.250", "Ga 1.589 0.919 16.899", "Ga -0.001 3.676 16.894", "Ga 4.772 0.918 16.894", "Ga 3.180 3.676 16.894", "N 1.590 0.919 18.852", "N 0.001 3.677 18.843", "N 4.773 0.915 18.843", "N 3.178 3.677 18.843", "Ga -0.005 1.839 19.499", "Ga -1.593 4.590 19.499", "Ga 3.185 1.839 19.499", "Ga 1.590 4.594 19.492", "N -0.040 1.859 21.429", "N -1.593 4.549 21.429", "N 3.219 1.859 21.429", "N 1.590 4.593 21.451", "Zn 1.591 0.917 22.133", "Ga -0.003 3.674 22.099", "Ga 4.773 0.920 22.099", "Ga 3.182 3.674 22.099", "N 1.589 0.918 24.145", "N -0.002 3.675 24.063", "N 4.772 0.918 24.063", "N 3.181 3.675 24.063", "Al 0.006 1.832 24.627", "Al -1.593 4.603 24.627", "Al 3.173 1.832 24.627", "Al 1.590 4.593 24.621", "N -0.010 1.841 26.533", "N -1.593 4.584 26.533", "N 3.189 1.841 26.533", "N 1.590 4.593 26.523", "Al 1.590 0.918 27.065", "Al -0.003 3.673 27.087", "Al 4.772 0.920 27.087", "Al 3.183 3.673 27.087", "N 1.590 0.918 28.976", "N 0.000 3.675 28.988", "N 4.773 0.916 28.988", "N 3.180 3.675 28.988", "Al 0.000 1.836 29.535", "Al -1.593 4.595 29.535", "Al 3.179 1.836 29.535", "Al 1.590 4.593 29.541", "N -0.001 1.836 31.439", "N -1.593 4.594 31.439", "N 3.181 1.836 31.439", "N 1.590 4.593 31.443", "Al 1.590 0.918 31.993", "Al -0.002 3.674 31.992", "Al 4.773 0.918 31.992", "Al 3.182 3.674 31.992", "N 1.590 0.918 33.896", "N -0.002 3.674 33.895", "N 4.773 0.918 33.895", "N 3.182 3.674 33.895", "Al -0.002 1.837 34.448", "Al -1.593 4.593 34.448", "Al 3.181 1.837 34.448", "Al 1.590 4.593 34.447", "N -0.002 1.837 36.351", "N -1.593 4.593 36.351", "N 3.181 1.837 36.351", "N 1.590 4.593 36.350", "Al 1.590 0.918 36.903", "Al -0.001 3.674 36.903", "Al 4.773 0.918 36.903", "Al 3.181 3.674 36.903", "N 1.590 0.918 38.806", "N -0.001 3.674 38.806", "N 4.773 0.918 38.806", "N 3.181 3.674 38.806", "Al -0.001 1.837 39.359", "Al -1.593 4.593 39.359", "Al 3.181 1.837 39.359", "Al 1.590 4.593 39.359", "N -0.001 1.837 41.262", "N -1.593 4.593 41.262", "N 3.181 1.837 41.262", "N 1.590 4.593 41.262", "Al 1.590 0.918 41.815", "Al -0.001 3.674 41.815", "Al 4.773 0.918 41.815", "Al 3.181 3.674 41.815", "N 1.590 0.918 43.718", "N -0.001 3.675 43.718", "N 4.773 0.918 43.718", "N 3.181 3.675 43.718", "Al -0.001 1.837 44.270", "Al -1.593 4.593 44.270", "Al 3.181 1.837 44.270", "Al 1.590 4.593 44.270"]}, "notes_on_the_results": {"warnings": ["The clean cell has a built-in field, so its band edges are followed to the boundary, and in r²SCAN its offsets change by 0.11 eV for each Å by which that is placed differently.", "The cell's built-in field acts on any carriers that the dopant frees, so its values depend on the layers' thickness."]}, "run_times": ["r²SCAN relaxation in our DFT code, 25 runs (144 atoms): 68 to 408 s each on 16 vCPUs (AMD EPYC).", "search of the dopant's sites with the learned potential PET-MAD (144 atoms): 164 s on 16 vCPUs (AMD EPYC).", "r²SCAN single point in our DFT code, 22 runs (4 to 144 atoms): 5 to 483 s each on 16 vCPUs (AMD EPYC, Intel Xeon).", "run in our DFT code that needed a larger machine, 5 runs (144 atoms): 524 to 814 s each on 32 vCPUs (AMD EPYC).", "r²SCAN single point in our DFT code, 5 runs (144 atoms): 651 to 2,108 s each on 60 vCPUs (AMD EPYC, Intel Xeon).", "r²SCAN single point in our DFT code (144 atoms): 563 s on 32 vCPUs (AMD EPYC).", "HSE06 single point in our DFT code, 4 runs (4 to 144 atoms): 8 to 205 s each on 16 vCPUs (AMD EPYC).", "HSE06 single point in our DFT code, 8 runs (144 atoms): 206 to 750 s each on 32 vCPUs (AMD EPYC).", "r²SCAN band edges of a bulk crystal in our DFT code, 4 runs (4 atoms): 4 to 8 s each on 16 vCPUs (AMD EPYC).", "HSE06 band edges of a bulk crystal in our DFT code, 2 runs (4 atoms): 8 to 10 s each on 16 vCPUs (AMD EPYC)."]}